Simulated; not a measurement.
{"formula": "NbSbO4", "space_group": "Cm", "property": "relaxed structure and formation energy", "method": {"name": "r²SCAN", "program": "dft", "known_error": "On oxides and halides in our tests, it missed measured formation enthalpies by 0.07 eV per atom and volumes by 1% on average. Its competing phases and elements may have used any of our builds. Put on one zero, their energies agreed within 0.13 meV per atom in nine of ten, but about one magnetic run in fifty ended in another state."}, "notes": ["A learned potential took the relaxation's first steps, and DFT finished it. No distortion of lower symmetry was looked for, except any that an order of spins or orbitals brings, so the crystal may be unstable against one.", "The values with spin–orbit coupling rest on a further run, with no atom moved. All the others leave it out.", "The hull is built from a list of measured and predicted phases of these elements, in the same method. Most of those were relaxed by a learned potential and then loosely by DFT, which in a few left the potential's cell as it was.", "In our tests the cohesive energies of 22 transition metals missed by 0.4 eV per atom on average, and a compound carries its elements' errors in proportion.", "A label such as O1 counts that element's sites, in the structure's order.", "The formation energy is relative to bcc Nb, rhombohedral Sb and O₂ molecules.", "The gap in r²SCAN is typically 20 to 30% too narrow, by our tests."], "structure": {"cell": {"a": 11.539, "b": 3.87, "c": 4.136, "beta": 93.16}, "sites": [["Nb", "2a", 0, 0, 0], ["Sb", "2a", 0.2919, 0, 0.6607], ["O", "2a", -0.0001, 0, 0.4308], ["O", "2a", 0.1609, 0, 0.9525], ["O", "2a", 0.4581, 0, 0.9196], ["O", "2a", 0.8236, 0, 0.8555]], "relaxed_in": "r²SCAN", "before_relaxation": {"source": "a calculated one from the Alexandria database", "space_group": "Cm", "cell": {"a": 11.496, "b": 3.955, "c": 4.255, "beta": 95.03}, "sites": [["Nb", "2a", 0, 0, 0], ["Sb", "2a", 0.2884, 0, 0.6561], ["O", "2a", 0.0026, 0, 0.4249], ["O", "2a", 0.1644, 0, 0.9625], ["O", "2a", 0.4577, 0, 0.9176], ["O", "2a", 0.8228, 0, 0.8364]]}}, "values": {"formation_energy_eV_per_atom": -2.236, "energy_above_hull_meV_per_atom": 66, "cohesive_energy_eV_per_atom": 5.63, "band_gap_eV": 2.74, "gap_is_direct": false, "least_direct_gap_eV": 3.45, "density_g_per_cm3": 5.02, "volume_Å3_per_atom": 15.37, "magnetic_order": "none", "formation_energy_with_spin_orbit_eV_per_atom": -2.23, "band_gap_with_spin_orbit_eV": 2.74, "least_direct_gap_with_spin_orbit_eV": 3.44, "dimensions_of_bonding": 3, "is_polar": true, "nearest_neighbours_Å": {"Nb–O": 1.78, "Sb–O": 1.98}, "neighbours": {"Nb": "6 O (5 at 1.78 to 2.09 and 1 at 2.35 Å) [NbO₆ octahedron, uneven bonds, angles 74 to 103°]", "Sb": "4 O (1 at 1.98, 2 at 2.12 and 1 at 2.14 Å) [SbO₄, all to one side, with angles of 71, 84, 113 and 132°]", "O1": "2 Nb at 1.78 and 2.35 Å (180° apart)", "O2": "1 Nb at 1.88 Å and 1 Sb at 1.98 Å (Nb–O–Sb 149°)", "O3": "2 Nb at 2.02 Å and 1 Sb at 2.14 Å", "O4": "1 Nb at 2.09 Å and 2 Sb at 2.12 Å"}, "shortest_distances_of_other_pairs_Å": {"Nb–Sb": 3.33, "Nb–Nb": 3.87, "Sb–Sb": 3.87}, "lowest_mixture_of_other_formulas": [{"formula": "Nb2O5", "space_group": "C2/c", "share_of_atoms": 0.583, "formation_energy_eV_per_atom": -2.889, "structure_is_from": "the Materials Project"}, {"formula": "Sb2O3", "space_group": "Fd-3m", "share_of_atoms": 0.417, "formation_energy_eV_per_atom": -1.406, "structure_is_from": "the Materials Project"}], "energy_above_that_mixture_meV_per_atom": 35}, "measured": ["Measured on SbNbO4 (Pna21): band gap 3.1 eV (powder).", "Measured on SbNbO4 (Pna21): band gap 3.12 eV (powder).", "Measured on NbSbO4 (Pna21): band gap 3.1 eV (powder, diffuse reflectance).", "Measured on SbNbO4 (stibiocolumbite, Pna21): density 5.68 g/cm³ (calculated from unit cell, X-ray).", "Measured on SbNbO4 (stibiocolumbite, Pna21): density 5.68 g/cm³.", "Measured on NbSbO4 (Pna21): volume 13.47 Å³/atom (diffraction)."], "notes_on_the_results": {"notes": ["Through its 6 O, Nb shares edges with 2 Sb, and corners with 4 Nb (Nb–O–Nb 147 to 180°) and 1 Sb. Through its 4 O, Sb shares edges with 2 Nb, and corners with 1 Nb and 2 Sb (Sb–O–Sb 132°).", "The strongest bonds, judged by their lengths, form a three-dimensional network, which would be layers without the Nb–O bonds of 2.35 Å or more.", "The crystal lies 66 meV per atom above another structure of this formula, a measured one (COD 1530606) in space group Pna2_1. That structure has a formation energy of −2.302 eV per atom and 13.7 Å³ per atom, and is listed with 24 atoms in its primitive cell. On its own mesh of k-points, that structure's gap is 3.0 eV in r²SCAN.", "No moments survive from a start with parallel spins.", "The band gap is indirect, from the zone-boundary point k = (1, 0, −0.5) to Γ. The least direct gap lies at the zone-boundary point k = (1, 0, 0). Here k is in the reciprocal axes of the conventional cell."]}, "run_times": {"relaxation_and_ground_state": ["The learned potential PET-MAD, first guess at the structure, which DFT may not use (6 atoms): 21 s on 4 vCPUs (AMD EPYC).", "r²SCAN single point, 3 runs (6 atoms): from 5 s (60 k-points) to 12 s (405 k-points) on 4 vCPUs (AMD EPYC), summing to 26 s.", "r²SCAN relaxation (6 atoms, 100 k-points, 8 steps): 11 s on 4 vCPUs (AMD EPYC).", "r²SCAN single point with band energies, 2 runs (6 atoms, 100 k-points): 7 s (bands at 26 k-points) and 14 s (bands at 165 k-points) on 4 vCPUs (AMD EPYC).", "r²SCAN+SOC single point with band energies (6 atoms, 60 k-points, bands at 10 k-points): 9 s on 4 vCPUs (AMD EPYC).", "Together these used 5.9 vCPU-minutes."]}}